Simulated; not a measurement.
{"formula": "Na2CeUTe4", "space_group": "P2/m", "property": "effective masses", "method": {"name": "r²SCAN+rVV10 without spin–orbit coupling or phonons, as the bare bands' conductivity masses, averaged over each edge's carriers at 300 K", "program": "The DFT code and BoltzTraP2 26.3.1"}, "notes": ["A carrier's mass is the harmonic mean over directions.", "The distance to the next band is the least at one k-point, among the states within 0.1 eV of the edge.", "The masses are averaged over magnetic domains.", "The moments are held in their order, which a real crystal may have lost at 300 K. Another order, even of nearly the same energy, can halve or double a heavy mass.", "Values are capped at 50 mₑ. A heavier mass is only rough, and the interpolation's noise can make it far too light.", "The magnetic cell is 4 times as large as the crystal's primitive cell. That folds the bands, so the next band can be the same one, brought from another wavevector.", "In reality an actinide's 5f bands are much changed by spin–orbit coupling and by correlation, which are left out, so the figures for any edge that is made of them are only a rough guide.", "The remaining notes are on the crystal's structure and ground state.", "r²SCAN leaves the 4f electron of trivalent Ce at the Fermi level, which can make an insulator a metal. A partly filled 4f shell has several states in r²SCAN, and a calculation can end in one that is up to 0.1 eV per atom above the lowest.", "A partly filled 5f shell has several states in r²SCAN, and a calculation can end in one that is up to 0.1 eV per atom above the lowest, with another gap and another ranking of the magnetic orders.", "The ground state's moments on uranium are the spins alone, without the orbital moments that spin–orbit coupling brings. The real moments on uranium, and their order, may be quite different, or they may vanish.", "Beside the open 4f shell of trivalent Ce, Eu or Yb, the gap in r²SCAN+rVV10 usually opens at the 4f levels, and was 4 to 8 times too narrow in our tests on five oxides.", "With spin–orbit coupling a gap in r²SCAN+rVV10 is usually too narrow, so it needn't be nearer the real one than the gap without.", "r²SCAN+rVV10 can choose the wrong magnetic order, or give one to a crystal that really has none."], "caution": "Some of these results are doubtful; see the notes after them.", "structure": {"cell": {"a": 7.877, "b": 4.554, "c": 7.864, "beta": 109.48}, "sites": [["Na", "1a", 0, 0, 0], ["Na", "1e", 0.5, 0.5, 0], ["Ce", "1f", 0, 0.5, 0.5], ["U", "1g", 0.5, 0, 0.5], ["Te", "2m", 0.25, 0, 0.744], ["Te", "2n", 0.2539, 0.5, 0.2571]], "relaxed_in": "r²SCAN+rVV10", "starting_structure": "a calculated one from the Alexandria database"}, "values": {"electron_mass_mₑ": 3.5, "electron_masses_by_direction_mₑ": {"at 18° from a": 3.0, "along b": 3.4, "at 18° from the normal to the ab plane": 4.4}, "electron_density_of_states_mass_mₑ": 3.1, "effective_density_of_conduction_states_at_300_K_per_cm3": 1.4e+20, "distance_to_the_next_conduction_band_of_its_spin_eV": 0.0, "hole_mass_mₑ": 5.5, "hole_masses_by_direction_mₑ": {"along a": 2.9, "along b": 5.1, "normal to the ab plane": "over 50"}, "hole_density_of_states_mass_mₑ": 7.9, "effective_density_of_valence_states_at_300_K_per_cm3": 5.6e+20, "distance_to_the_next_valence_band_of_its_spin_eV": 0.0}, "ground_state": {"method": "r²SCAN+rVV10", "program": "dft", "energy_above_hull_meV_per_atom": 0, "magnetic_order": "antiferromagnetic"}, "notes_on_the_results": {"notes": ["Holes: 2.90 mₑ along a, 5.06 along b and 300 normal to the ab plane, with a harmonic mean of 5.50. Their density-of-states mass, with all bands and valleys, is 7.89 mₑ. Two bands of one spin meet at the edge, to within 5 meV.", "The gap of these bands, 0.55 eV, is well under HSE06's, 1.31, so their edges may be other states than the real ones, or have other shapes.", "The conduction band may be cerium's 4f, which r²SCAN misplaces.", "A check of the slopes at some points suggests that the interpolation makes the electrons about 8% too heavy.", "The remaining notes are on the crystal's structure and ground state.", "The ground state's band edges weren't searched for again with spin–orbit coupling, so its gap with that may be too wide."], "on_the_method": {"known_error": "We have no test on magnets or on bands as narrow as its electrons' and holes', whose masses depend strongly on the functional, and whose real carriers often hop as small polarons."}}, "run_times": {"this_property": ["r²SCAN+rVV10 single point with band energies, 9 runs (32 atoms, 108 k-points, spin-polarised): from 5.2 min (bands at 1 k-point) to 21 min (bands at 160 k-points) on 16 vCPUs, summing to 91 min.", "BoltzTraP2, band interpolation and Boltzmann transport (32 atoms, 40 bands, 670 irreducible k-points): 50 s on 4 vCPUs (AMD EPYC).", "Together these used 24 vCPU-hours."]}}